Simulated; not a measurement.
{"formula": "CaPd5P2", "space_group": "Immm", "property": "Bader charges", "method": {"name": "r²SCAN, with Bader's analysis of the density", "program": "our DFT code", "known_error": "In our tests on over 100 crystals, our DFT code's and VASP's mean charges of an element differed by 0.01 e in the median, and by about 0.3 e at most, in perchlorates, where our DFT code's match a calculation with all the electrons."}, "notes": ["A Bader charge is not an oxidation state: in a salt it's usually smaller, and in an alloy it also counts how the atoms share the space.", "Our own script averages the atoms' charges, and gives any maximum of the density on a bond between two like atoms of a non-metal or metalloid to those atoms.", "Electrons between the atoms, as in an electride, count as an atom's unless the density has a maximum there."], "structure": {"cell": {"a": 4.043, "b": 6.951, "c": 9.356}, "sites": [["Ca", "2a", 0, 0, 0], ["Pd", "2d", 0.5, 0, 0.5], ["Pd", "8l", 0, 0.198, 0.3452], ["P", "4j", 0.5, 0, 0.2525]], "relaxed_in": "r²SCAN", "starting_structure": "a calculated one from the Open Quantum Materials Database"}, "values": {"mean_charges_e": {"Ca": 1.47, "Pd": -0.21, "P": -0.22}, "mean_basin_volumes_Å3": {"Ca": 13.5, "Pd": 17.5, "P": 15.2}}, "ground_state": {"method": "r²SCAN", "program": "our DFT code", "energy_above_hull_meV_per_atom": 47, "magnetic_order": "none"}, "run_times": {"this_property": ["Our DFT code, r²SCAN single point with Bader charges (8 atoms, 720 k-points): 27 s on 4 vCPUs (AMD EPYC)."]}}